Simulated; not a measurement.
{"material": "amorphous Si₅₅La₂₅Sr₂₀ oxynitride with 19% N", "family": "silicate, aluminate and oxynitride glasses", "design": {"Al": 0, "Mg": 0, "Sr": 20, "La": 25, "Y": 0, "Sc": 0, "Ta": 0, "Ti": 0, "nitrogen": 19}, "nominal_atomic_percent": {"Si": 21.74, "La": 9.88, "Sr": 7.91, "O": 48.98, "N": 11.49}, "method": "A learned potential (a NEP fitted to r²SCAN) cooled 16 melts of about 401 atoms from 3807 K at 7 K/ps in LAMMPS. Anions were kept from pairing in the melts, and any percentage of N in the name is of the anions. The densities and neighbours are the potential's, at 300 K, over the 16 that stayed amorphous. The mean coordination counts the anions around a cation, which lie within 3.2 Å of La, 2.1 Å of Si and 3.3 Å of Sr, or 0.1 Å more for nitrogen. The neighbours are counted in the same way. The rest are means over small cells, which the potential quenched faster. r²SCAN in the DFT code relaxed the atoms without spin, in a cell whose volume the potential had set, and HSE06 was run on the result. A gap lies between a cell's highest filled and lowest empty levels at Γ, so tail and defect states count. The formation energy is from the elements' crystals and O₂ and N₂ molecules, with no correction. The quench is many orders of magnitude faster than any real melt's, and the glass has no hydrogen or pores, so a deposited film may be denser or lighter. This composition may crystallise, unmix or lose nitrogen when it is really melted.", "check_against_measurements": {"summary": "This method's density was compared with 56 measurements on bulk silicate, aluminate and oxynitride glasses, of which 23 were new after the potential's last refit. It was 4% low on average and 11% low at worst, in the only glass with Ta, and a change between two glasses was off by 3.7% (root mean square). Only one glass had Ti, and every one with nitrogen also had Mg, Sr, Sc, Y or La. The number density is the same quantity over the known mean mass, so it has the same errors. No deposited film was compared, and nor was any gap, formation energy or coordination number.", "properties": {"density": {"bar": "met", "least_change_taken_as_resolved": "8%"}, "number density": {"bar": "met", "least_change_taken_as_resolved": "8%"}}}, "density_g_per_cm3": {"mean": 4.114, "standard_error": 0.009}, "atoms_per_nm3": {"mean": 68.389, "standard_error": 0.118}, "mean_coordination": {"mean": 5.416, "standard_error": 0.015}, "formation_energy_ev_per_atom": {"mean": -2.84, "standard_error": 0.016}, "r2scan_gap_ev": {"mean": 3.497, "standard_error": 0.112}, "hse06_gap_ev": {"mean": 4.464, "standard_error": 0.129}, "each_glass_density_g_per_cm3": [4.087, 4.132, 4.111, 4.08, 4.136, 4.083, 4.09, 4.179, 4.131, 4.123, 4.109, 4.152, 4.102, 4.046, 4.16, 4.098], "neighbours": {"La": {"O": {"number": 5.994, "distance_angstrom": 2.564}, "N": {"number": 1.123, "distance_angstrom": 2.716}}, "Si": {"O": {"number": 2.839, "distance_angstrom": 1.65}, "N": {"number": 1.162, "distance_angstrom": 1.715}}, "Sr": {"O": {"number": 6.12, "distance_angstrom": 2.682}, "N": {"number": 1.057, "distance_angstrom": 2.846}}}, "small_cells": {"asked": 6, "relaxed": 6, "with_hse06": 6, "whose_relaxation_ended_early": 0, "with_crystalline_order": 0}, "run_times": ["a learned potential's quench at 7 K/ps in LAMMPS, 4 melts to a run, 4 runs (400 to 402 atoms): 4,209 to 4,425 s each on 4 vCPUs (AMD EPYC).", "a learned potential's quench of 6 small cells in LAMMPS (81 atoms): 283 s on 4 vCPUs (AMD EPYC).", "r²SCAN relaxation, 6 runs (76 to 81 atoms): 34 to 66 s each on 16 vCPUs (AMD EPYC, Intel Xeon).", "r²SCAN single point, 6 runs (76 to 81 atoms): 8 to 17 s each on 16 vCPUs (AMD EPYC, Intel Xeon).", "HSE06 single point, 6 runs (76 to 81 atoms): 17 to 47 s each on 16 vCPUs (Intel Xeon)."]}